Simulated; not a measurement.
{"formula": "BaPdGe2", "space_group": "Cmcm", "property": "orbital make-up of the electronic states", "method": {"name": "r²SCAN, with Löwdin's projections of the states", "program": "our DFT code", "known_error": "In our tests on 61 crystals, our DFT code and VASP agreed within 0.05 eV on a centre and 1 point on a share nine times in ten, but another choice of orbitals often changes a share by 10 to 60% of itself, and typically moves a centre by 0.1 eV, or by 0.3 for an early metal's d and 0.7 for a metal's p."}, "notes": ["Our DFT code projects the states on free atoms' orbitals, made orthogonal by Löwdin's method, and our own script averages over energy, so counts and shares are approximate.", "A shell's centre is the mean energy of the middle 80% of its filled states, over all its element's atoms, and its marks are the means around their 10% and 90% points. Its count includes its share of the bonds, so a formally empty shell has one too.", "Energies are from the Fermi level, and states are counted down to −12 eV, or −17 for Ba 5p, Ge 4s and Ge 4p. A shell may have gaps between its marks, so its centre is a mean and needn't be a level. Weight in a distant band can pull a mark far out, and the centre too.", "Densities of states are of both spins, and are converged to about 5%, except beside narrow peaks and in dips. Those at the Fermi level are averaged over about 0.1 eV, so beside a steep edge they take in its tail.", "The rest of the states lies in shells that aren't named, such as most elements' outer s, or in no orbital, as between the atoms. Most metals' empty p shells aren't projected on, so their neighbours' counts and shares take in part of that weight.", "The empty d shell of Ba is projected on for the shares, and not for the counts.", "The d shell of Ba is wide enough to take in part of the neighbours' states, so its weight at the Fermi level can be too high.", "These states are calculated without spin–orbit coupling, which would split Ba 5p."], "structure": {"cell": {"a": 4.734, "b": 18.334, "c": 4.343}, "sites": [["Ba", "4c", 0, 0.1075, 0.25], ["Pd", "4c", 0, 0.3193, 0.25], ["Ge", "4c", 0, 0.4608, 0.25], ["Ge", "4c", 0, 0.7505, 0.25]], "relaxed_in": "r²SCAN", "starting_structure": "a calculated one from the Alexandria database"}, "values": {"filled_shells": {"Ba 5p": {"electrons_per_atom": 6.0, "centre_eV": -13.26, "lower_mark_eV": -13.5, "upper_mark_eV": -12.0}, "Pd 4d": {"electrons_per_atom": 9.3, "centre_eV": -3.34, "lower_mark_eV": -4.6, "upper_mark_eV": -1.9}, "Ge 4s": {"electrons_per_atom": 1.6, "centre_eV": -8.23, "lower_mark_eV": -10.1, "upper_mark_eV": -3.2}, "Ge 4p": {"electrons_per_atom": 3.0, "centre_eV": -2.48, "lower_mark_eV": -6.8, "upper_mark_eV": -0.4}}, "states_at_the_fermi_level_per_eV_per_atom": 0.57, "mean_states_per_eV_per_atom_in_ranges_from_the_fermi_level": {"−1.5 to 0 eV": 0.56, "−0.3 to 0 eV": 0.56, "0 to 0.3 eV": 0.47, "0 to 1.5 eV": 0.37}, "shares_at_the_fermi_level_percent": {"Ge 4p": 51, "Ba 5d": 23, "Pd 4d": 16, "Ge 4s": 5, "the rest": 5}, "states_at_the_fermi_level_per_eV_per_atom_of_its_element": {"Ba 5d": 0.52, "Pd 4d": 0.36, "Ge 4s": 0.061, "Ge 4p": 0.58}}, "ground_state": {"method": "r²SCAN", "program": "our DFT code", "energy_above_hull_meV_per_atom": 39, "magnetic_order": "none"}, "notes_on_the_results": {"notes": ["Within 1.5 eV of the Fermi level the density of states, per eV and atom and averaged over about 0.1 eV, is highest (0.67) at the lower end of that range. Within 1.5 eV of the Fermi level it is lowest (0.22) at +1.15 eV.", "The remaining notes are on the crystal's structure and ground state.", "Another structure of this formula, one from Alexandria in space group Pmmn, lies 20 meV per atom below the crystal."]}, "run_times": {"this_property": ["Our DFT code, r²SCAN single point with density of states, 2 runs (8 atoms, 8×8×8 k-mesh, 2,940-point k-mesh for the density of states): 21 to 78 s each on 16 vCPUs.", "Of these, the runs added for the analysis of the shells (methods run: r²SCAN) used 5.6 vCPU-minutes.", "Of these, the runs added for the analysis of the Fermi level (methods run: r²SCAN) used 21 vCPU-minutes.", "A calculation may also rest on runs that weren't added for it."]}}